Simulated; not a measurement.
{"formula": "Pd5AuAl3", "space_group": "P6_3/mcm", "property": "Mössbauer parameters", "of": {"nucleus": "197Au"}, "method": {"name": "r²SCAN", "program": "dft", "known_error": "Those of linear gold(I) were 11 to 38% too small, and those of square-planar gold(III) up to 1.9 mm/s off, most of all where the measured one is near zero."}, "notes": ["Spin–orbit coupling is left out, which can move the gradients at and beside Au. In our tests it moved some heavy elements' by next to nothing, and Bi's in Bi₂Se₃ by over half."], "values": {"sites": {"Au": {"isomer_shift_mm_per_s": null, "quadrupole_splitting_mm_per_s": -1.57, "Vzz_1e21_V_per_m2": -14.8, "asymmetry": 0, "Vzz_axis": "along c (towards a neighbouring Au)"}}}, "structure": {"cell": {"a": 7.477, "c": 5.496}, "sites": [["Pd", "4d", "1/3", "2/3", 0], ["Pd", "6g", 0.3238, 0, 0.25], ["Au", "2b", 0, 0, 0], ["Al", "6g", 0.6491, 0, 0.25]], "relaxed_in": "r²SCAN", "starting_structure": "a calculated one from the Alexandria database"}, "ground_state": {"method": "r²SCAN", "program": "dft", "energy_above_hull_meV_per_atom": 63, "magnetic_order": "none"}, "notes_on_the_results": {"notes": ["The parameters are for atoms at rest. Velocities are for the γ ray of 77.3 keV. The splitting has the sign of eQVzz, for the ground level's tabulated quadrupole moment Q of +547 mb (Stone, IAEA, INDC(NDS)-0833, 2021).", "At Au the isomer shift comes out as +0.87 mm/s.", "By Löwdin's projections in the DFT code, Au's d orbitals hold 9.65 electrons, and dxy + dx²−y² − (dxz + dyz)/2 − dz² is +0.02, with z along the axis of Vzz. These counts move charge from anions to cations, so they compare only between sites with like neighbours, and to about 0.03 electron. A positive imbalance makes Vzz more positive, but uneven p orbitals, which aren't counted, often outweigh it.", "The isomer shift is against a source in Pt, from the density at the nucleus by a straight line that is fitted to the measured shifts of 12 sites. It misses those by nearly a fifth of their range, so the shift isn't given as a value."]}, "run_times": {"this_property": ["r²SCAN single point with electric field gradients (18 atoms, 972 k-points): 82 s on 4 vCPUs (Intel Xeon).", "r²SCAN single point with electric field gradients on a coarser k-mesh as a check (18 atoms, 441 k-points): 52 s on 4 vCPUs (Intel Xeon).", "r²SCAN single point (18 atoms, 441 k-points): 74 s on 4 vCPUs (Intel Xeon).", "Together these used 14 vCPU-minutes."]}}